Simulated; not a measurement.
{"formula": "K2ZnSb(SH)S3", "space_group": "P-1", "property": "doping limits", "method": {"name": "r²SCAN supercells of the charged native defects, at one k-point, corrected for their size, and set against HSE06's band edges", "program": "VASP 6.6.1, with our DFT code for the band edges and the permittivity, and pydefect 0.10.1 for the correction", "known_error": "Where two crystals' limits differed by 0.75 eV or more, the one with the lower value had reached the higher measured carrier density in 26 of 26 p-type pairs, mostly against three oxides, and 36 of 47 n-type ones, and in wide gaps the limits can be too hopeful by 0.7 eV or more."}, "notes": ["A limit is the Fermi level at which the first of these native defects costs nothing, and says nothing of whether a dopant dissolves or is shallow.", "The remaining notes are on the crystal's structure and ground state.", "The gap in r²SCAN is typically 20 to 30% too narrow, by our tests."], "caution": "Some of these results are doubtful; see the notes after them.", "structure": {"cell": {"a": 7.101, "b": 7.383, "c": 8.703, "alpha": 78.2, "beta": 89.04, "gamma": 86.51}, "sites": [["K", "2i", 0.205, 0.154, 0.0563], ["K", "2i", 0.268, 0.8866, 0.5828], ["Zn", "2i", 0.2617, 0.6241, 0.2147], ["Sb", "2i", 0.2523, 0.395, 0.6188], ["H", "2i", 0.4009, 0.6319, 0.9069], ["S", "2i", 0.0062, 0.8049, 0.2948], ["S", "2i", 0.2192, 0.6129, 0.9501], ["S", "2i", 0.3041, 0.3216, 0.3589], ["S", "2i", 0.4956, 0.1804, 0.7573]], "relaxed_in": "r²SCAN", "starting_structure": "a calculated one from the Open Quantum Materials Database"}, "values": {"host_band_gap_eV": 3.69, "p_type_limit_above_valence_band_eV": null, "n_type_limit_below_conduction_band_eV": 1.38, "growth_for_these_limits": "the one that needs the least gas"}, "ground_state": {"method": "r²SCAN", "program": "our DFT code", "energy_above_hull_meV_per_atom": 0, "magnetic_order": "none"}, "notes_on_the_results": {"notes": ["The limits are from vacancies of K, Zn, Sb, H and S; the vacancy of a whole SH group; interstitial K, Zn, Sb, H and S; the antisites K on Zn, K on Sb, K on H, K on S, Zn on K, Zn on Sb, Zn on H, Zn on S, Sb on K, Sb on Zn, Sb on H, Sb on S, H on K, H on Zn, H on Sb, H on S, S on K, S on Zn, S on Sb and S on H. Of the sites of S, only three were calculated. Net charges are in brackets, with any spin. The elements' usual charges are no guide here, so each is taken with its electrons paired at growing charges of both signs, up to one that is too great for it, and beyond 4 only as far as its ions' full charges lead. One that involves only K keeps its usual charge, though. Unpaired electrons are tried where one of those states has a level for them. A listed state needn't be the defect's stable one anywhere in the gap, and at a high charge may include carriers that the host traps beside it. A defect that rebuilds its bonds in a way that wasn't calculated may cost less, which would make a limit too hopeful. No group was calculated as an interstitial. The supercell has 54 atoms, and its images lie 10.6 Å apart. There, at one mean-value k-point, away from Γ, VASP relaxed 443 defect structures with PBEsol, and then, with r²SCAN, each defect's best at each charge that it held. A relaxation stops, often at its first step in the second functional, once it is predicted to gain under 4 meV more in the first or 8 meV in the second, and that gain is counted. One that runs out of steps may have up to 50 meV left. The size correction (after Kumagai and Oba) uses a static permittivity of 6.4 to 9.7 by axis.", "Aligned by the mean electrostatic potential, HSE06's valence-band top lies 0.36 eV below r²SCAN's, and its conduction-band bottom 0.20 eV above r²SCAN's, whose gap is 3.13 eV with the supercell's settings. These values leave out spin–orbit coupling, which narrows the ground state's gap by 0.03 eV. The chemical potentials are bounded by the crystal's competing phases, calculated in our DFT code with r²SCAN at 0 K, and by H₂ at 1000 K and 1 bar, with free energies from CODATA and the NIST-JANAF tables. Any lower form of its own formula is ignored.", "p-type limit: not settled, since the whole cell rearranged around one form of interstitial S (3+, spin 1/2), which might pin first. The structures that did settle put it at 0.48 eV or more, counted from the valence-band top into the gap. With the Fermi level at that value, interstitial H (+) costs nothing. This is with chemical potentials, counted from the elements at 0 K, of −2.55 eV for K, −1.96 eV for Zn, −0.93 eV for Sb, −0.26 eV for H and 0.00 eV for S, in equilibrium with elemental S, solid ZnS from the Materials Project, solid KSbS₂ from the Materials Project and solid K₃SbS₄ from the Materials Project. By these energies the crystal can't form from H₂ at 1000 K and 1 bar (−0.71 eV for H), so the growth that needs the least of that gas is taken, whether or not it is the best. For p-type doping it is usually the worst.", "In that growth, with the Fermi level at the valence-band top, the formation energies, in the order in which the donors would pin it, are −0.48 eV for interstitial H (+), −0.45 eV for S on Sb (+), −0.58 eV for Sb on K (2+), −0.29 eV for the SH vacancy (+), −0.28 eV for the Sb vacancy (+), −0.79 eV for Sb on Zn (3+), −0.51 eV for Sb on Zn (2+, spin 1/2), −0.42 eV for the Sb vacancy (2+, spin 1/2), −0.37 eV for the S vacancy (2+), −0.36 eV for H on Sb (2+), −0.24 eV for S on H (2+, spin 1/2), −0.22 eV for S on Zn (4+), −0.02 eV for Sb on Zn (+), −0.02 eV for S on Zn (2+), 0.12 eV for interstitial S (2+), 0.21 eV for interstitial Sb (3+), 0.07 eV for S on K (+), 0.23 eV for K on S (3+), 0.31 eV for S on H (3+), 0.21 eV for interstitial Zn (2+), 0.12 eV for the H vacancy (+), 0.58 eV for interstitial S (4+), 0.18 eV for H on S (+), 0.37 eV for Sb on H (2+), 0.20 eV for S on H (+), 0.62 eV for S on K (3+), 0.80 eV for interstitial S (3+, spin 1/2), 0.80 eV for K on Sb (3+, spin 1/2), 0.58 eV for K on Sb (2+), 1.22 eV for K on Sb (4+), 1.34 eV for Zn on S (4+), 0.35 eV for Zn on H (+), 1.06 eV for Sb on S (3+), 0.39 eV for interstitial K (+), 0.45 eV for H on Sb (+, spin 1/2), 0.91 eV for S on K (2+, spin 1/2), 0.49 eV for interstitial S (+, spin 1/2), 1.02 eV for K on S (2+, spin 1/2), 2.09 eV for H on Sb (4+), 1.12 eV for the Zn vacancy (2+), 0.58 eV for K on Zn (+), 0.60 eV for Zn on K (+), 1.22 eV for H on K (2+), 1.26 eV for Zn on S (2+), 2.06 eV for Zn on S (3+, spin 1/2), 0.69 eV for S on Zn (+, spin 1/2), 0.71 eV for the S vacancy (+, spin 1/2), 0.77 eV for H on K (+, spin 1/2), 1.62 eV for interstitial Sb (2+, spin 1/2), 1.63 eV for Sb on S (2+, spin 1/2), 0.85 eV for Sb on K (+, spin 1/2), 1.33 eV for K on H (+, spin 1/2), 1.38 eV for K on Sb (+, spin 1/2), 1.43 eV for Sb on H (+, spin 1/2), 1.60 eV for Zn on Sb (+), 1.77 eV for K on S (+), 1.80 eV for interstitial Sb (+), 2.16 eV for interstitial Zn (+, spin 1/2), 2.54 eV for Sb on S (+) and 3.23 eV for Zn on S (+, spin 1/2). Where a defect costs more at a greater charge, by these energies it never takes that charge with the Fermi level in the gap. For the Zn vacancy (4+), the Sb vacancy (3+), the H vacancy (3+), interstitial Zn (4+), interstitial Sb (5+), K on Zn (3+), K on H (2+), a lower form of Zn on S (4+), Sb on S (5+) and a lower form of S on K (3+) there is only a rough estimate from PBEsol, by which each would pin the Fermi level later. Interstitial H (+) has 1 S at 1.37 Å.", "n-type limit: 1.38 eV, counted from the conduction-band bottom into the gap. With the Fermi level there, the K vacancy (−) costs nothing. This is with chemical potentials, counted from the elements at 0 K, of −2.15 eV for K, −1.56 eV for Zn, −0.53 eV for Sb, −0.26 eV for H and −0.40 eV for S, in equilibrium with solid ZnS from the Materials Project, solid KSbS₂ from the Materials Project, solid K₃SbS₄ from the Materials Project and solid K₃SbS₃ from the Materials Project. By these energies the crystal can't form from H₂ at 1000 K and 1 bar (−0.71 eV for H), so the growth that needs the least of that gas is taken, whether or not it is the best. For p-type doping it is usually the worst.", "In that growth, with the Fermi level at the conduction-band bottom, the formation energies, in the order in which the acceptors would pin it, are −1.38 eV for the K vacancy (−), −1.23 eV for the H vacancy (−), −2.35 eV for the Zn vacancy (2−), −1.98 eV for H on Sb (2−), −0.89 eV for Zn on Sb (−), −2.66 eV for the Sb vacancy (3−), −0.87 eV for H on Zn (−), −0.82 eV for K on Zn (−), −1.46 eV for H on K (2−), −1.45 eV for K on Sb (2−), −2.17 eV for the H vacancy (3−), −2.10 eV for S on Sb (3−), −2.73 eV for the Zn vacancy (4−), −1.20 eV for S on Zn (2−), −1.19 eV for H on Zn (2−, spin 1/2), −1.69 eV for H on Zn (3−), −1.09 eV for interstitial S (2−), −1.62 eV for S on K (3−), −1.05 eV for K on Zn (2−, spin 1/2), −1.53 eV for Zn on Sb (3−), −1.00 eV for the Sb vacancy (2−, spin 1/2), −1.49 eV for S on H (3−), −1.94 eV for H on Sb (4−), −0.89 eV for S on Sb (2−, spin 1/2), −1.64 eV for H on K (4−), −0.40 eV for S on H (−), −0.77 eV for Zn on Sb (2−, spin 1/2), −1.13 eV for H on K (3−, spin 1/2), −0.58 eV for S on K (2−, spin 1/2), −0.81 eV for interstitial H (3−), −1.07 eV for the S vacancy (4−), −0.79 eV for interstitial S (3−, spin 1/2), −0.94 eV for interstitial S (4−), −0.22 eV for interstitial H (−), −0.29 eV for interstitial H (2−, spin 1/2), −0.41 eV for Sb on Zn (3−), −0.13 eV for the Zn vacancy (−, spin 1/2), −0.11 eV for S on K (−), −0.21 eV for the S vacancy (2−), −0.06 eV for H on S (3−), 0.00 eV for Sb on Zn (4−, spin 1/2), 0.02 eV for Sb on K (2−), 0.15 eV for Sb on S (3−), 0.18 eV for Zn on K (3−), 0.19 eV for Sb on Zn (2−, spin 1/2), 0.12 eV for S on Sb (−), 0.43 eV for the SH vacancy (3−), 0.17 eV for H on Sb (−, spin 1/2), 0.30 eV for interstitial S (−, spin 1/2), 0.61 eV for Sb on H (2−), 1.11 eV for interstitial Sb (3−), 0.40 eV for the Sb vacancy (−), 0.50 eV for H on K (−, spin 1/2), 0.57 eV for S on Zn (−, spin 1/2), 0.62 eV for K on Sb (−, spin 1/2), 1.31 eV for interstitial Zn (2−), 0.67 eV for Sb on K (−, spin 1/2), 1.37 eV for interstitial Sb (2−, spin 1/2), 0.82 eV for Sb on Zn (−), 1.02 eV for H on S (−), 1.18 eV for Sb on S (−), 2.50 eV for Zn on S (2−), 1.25 eV for the SH vacancy (−), 1.34 eV for Sb on H (−, spin 1/2), 1.36 eV for Zn on H (−), 1.45 eV for Zn on K (−), 1.75 eV for interstitial Sb (−), 2.28 eV for interstitial Zn (−, spin 1/2), 2.51 eV for K on S (−) and 3.33 eV for Zn on S (−, spin 1/2). Where a defect costs more at a greater charge, by these energies it never takes that charge with the Fermi level in the gap. For the S vacancy (5−), a lower form of interstitial Zn (2−), interstitial Zn (4−), interstitial Sb (4−), a lower form of interstitial S (4−), interstitial S (5−), K on H (2−), K on H (4−), K on S (3−), Zn on H (3−), a lower form of Zn on S (2−), Zn on S (4−), Sb on K (4−), Sb on H (4−), a lower form of H on S (3−), a lower form of S on K (3−), S on Zn (4−), S on Sb (5−) and S on Sb (7−) there is only a rough estimate from PBEsol, by which each would pin the Fermi level later. Around the K vacancy (−), its nearest H (at first 3.18 Å away) moves about 0.25 Å inwards, its 7 nearest S (at first 3.24 to 3.49 Å away) move by up to 0.2 Å outwards, and its 2 nearest Sb (at first 3.59 to 3.82 Å away) move about 0.05 Å inwards.", "HSE06 often falls short in a gap this wide. DD-RSH-CAM, a hybrid whose exact exchange follows the crystal's screening in r²SCAN, puts the band edges 4.6 eV apart, by our DFT code and without spin–orbit coupling. With its edges in place of HSE06's, the same defects would give an n-type limit of 1.77 eV. In our tests on four oxides and nitrides, published n-type limits lay within about 0.2 eV of DD-RSH-CAM's, and three p-type ones between the two hybrids'.", "The Zn vacancy (3+), the Zn vacancy (+), the S vacancy (4+), the S vacancy (3+), the SH vacancy (3+), the SH vacancy (2+), interstitial H (3+), interstitial H (2+), K on H (4+), Zn on K (3+), Zn on K (2+), Zn on Sb (3+), Zn on H (3+), Zn on H (2+), Sb on K (4+), Sb on H (4+), Sb on H (3+), Sb on S (7+), H on K (4+), H on Zn (+), H on Sb (3+), H on S (3+), H on S (2+), S on Zn (3+), S on Sb (3+) and S on Sb (2+) are left out, since each doesn't hold that charge here, and takes electrons from the valence band or from distant atoms. The Zn vacancy (3−), the Sb vacancy (5−), the H vacancy (2−), the S vacancy (−), the S vacancy (3−), the SH vacancy (2−), K on Zn (3−), K on Sb (4−), K on S (2−), Zn on K (2−), Sb on S (2−), H on Sb (3−), H on S (2−), S on K (4−) and S on H (2−) are left out, since each doesn't hold that charge here, and gives electrons to the conduction band or to distant atoms. Whether a defect holds a charge was tested only in PBEsol or r²SCAN, so a state that is left out might be held with the Fermi level between r²SCAN's band edge and HSE06's. A hole or an electron in a wide orbital that is made of a band's own states is taken to move with that band's edge from r²SCAN to HSE06. The formation energies above include that change, which is 0.36 eV for interstitial S (3+, spin 1/2), 0.71 eV for H on K (2+), 0.36 eV for H on K (+, spin 1/2), 0.71 eV for H on Sb (4+) and 0.36 eV for S on K (2+, spin 1/2)."]}, "run_times": {"this_property": ["Our DFT code, r²SCAN single point (18 atoms, 24 k-points): 14 s on 4 vCPUs (AMD EPYC).", "Our DFT code, HSE06 single point with band energies (18 atoms, 18 k-points, bands at 5 k-points): 3.5 min on 16 vCPUs (AMD EPYC).", "Our DFT code, r²SCAN single point with band energies (18 atoms, 48 k-points, bands at 4 k-points): 6 s on 16 vCPUs (AMD EPYC).", "Our DFT code, r²SCAN DFPT Γ-point phonons, permittivity and Born charges with their ground state (18 atoms, 24 k-points, further k-points of its own for the field's response): 75 s on 16 vCPUs (AMD EPYC).", "pydefect, finite-size charge corrections, 575 runs: 1 to 4 s each on 4 vCPUs, summing to 21 min.", "Our DFT code, r²SCAN DFPT permittivity and Born charges with their ground state (18 atoms, 24 k-points, further k-points of its own for the field's response): 63 s on 16 vCPUs (Intel Xeon).", "Our DFT code, RPA@r²SCAN dielectric matrix at one q-point with its ground state (18 atoms, 2 k-points, 1,860 empty bands, 150 eV screening cutoff): 53 s on 16 vCPUs (AMD EPYC).", "Our DFT code, DD-RSH-CAM single point (18 atoms, 18 k-points): 2.6 min on 16 vCPUs (Intel Xeon).", "Our DFT code, DD-RSH-CAM's screened stand-in single point with band energies (18 atoms, 18 k-points, bands at 5 k-points): 2.8 min on 16 vCPUs (AMD EPYC).", "Its runs, timed or not, include those on the perfect crystal, and any on an element, but not those behind its hull of competing phases."]}}